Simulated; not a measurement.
{"formula": "SnSe", "space_group": "Cmcm", "property": "point defect", "of": {"defect": "Nd on Sn's site"}, "method": {"name": "HSE06 supercell at one k-point, with the atoms held where r²SCAN+rVV10 left them after a search in PBEsol, and corrected for its size, with the 4f electrons of Nd held in the core, as many as Nd³⁺ has", "program": "VASP 6.6.1, with our DFT code for the band gap and the permittivities, and pydefect 0.10.1 for the correction", "known_error": "This sort of defect wasn't checked systematically, but donors' levels deeper than 0.1 eV were 0.3 eV from measured ones on average, and anion vacancies' 0.5 eV; any level at which the 4f shell of Nd gains or loses an electron is missing, and so is any charge that needs one."}, "notes": ["Only the nearest neighbours are listed, so longer bonds may be left out.", "A shallow level's depth isn't the hybrid's own, since the model takes its mass and permittivity from the study in r²SCAN.", "The remaining notes are on the crystal's structure and ground state.", "A real form can lie above another if it is made at high pressure or temperature. DFT can also misrank two forms, as r²SCAN puts rutile above anatase, and hcp Co above bcc."], "caution": "Some of these results are doubtful; see the notes after them.", "values": {"host_band_gap_eV": 0.48, "stable_charges": [1, 0], "transition_levels": [{"charges": "+1/0", "above_valence_band_eV": 0.48, "below_conduction_band_eV": 0.0, "kind": "shallow donor"}]}, "structure": {"cell": {"a": 4.249, "b": 11.787, "c": 4.224}, "sites": [["Sn", "4c", 0, 0.1252, 0.25], ["Se", "4c", 0, 0.3547, 0.25]], "relaxed_in": "r²SCAN+rVV10", "starting_structure": "a measured one from the Crystallography Open Database"}, "ground_state": {"method": "r²SCAN+rVV10", "program": "our DFT code", "energy_above_hull_meV_per_atom": 20, "magnetic_order": "none"}, "notes_on_the_results": {"notes": ["By its imaginary polar vibration the perfect crystal would distort at 0 K, and these numbers are for the undistorted form.", "Charges from +1 to −1 were calculated, in a supercell of 48 atoms whose images lie 11.8 Å apart. There, at one mean-value k-point, away from Γ, VASP relaxed ten defect structures with PBEsol, and then, with r²SCAN+rVV10, the best at each charge that the defect held. A relaxation stops, often at its first step in the second functional, once it is predicted to gain under 4 meV more in the first or 8 meV in the second, and that gain is counted. One that runs out of steps may have up to 50 meV left. The size correction (after Kumagai and Oba) uses a static permittivity taken as 21 to over 200 by axis. In our DFT code's perturbation theory with r²SCAN a polar vibration is imaginary, at 68i cm⁻¹, so the crystal has no static permittivity of its own, and that vibration is taken as real and very soft.", "VASP then ran HSE06 on two of the defect's structures and on the perfect cell, with the atoms held. Those are the states that were stable in r²SCAN or might become so, and the hybrid hasn't tested any other charge. The valence-band top is the perfect cell's highest level, moved by r²SCAN's step from its k-point to the true top, and the gap of 0.5 eV is HSE06's by our DFT code. These values leave out spin–orbit coupling, which narrows the ground state's gap by 0.03 eV.", "As the Fermi level rises through the gap, the defect's charge goes from +1 to 0. (+1/0) is shallow: no deeper state of its electron was found, and a hydrogen-like model with a calculated band mass of 0.2 free-electron masses binds it by under 0.01 eV. No negative state was found to be stable in the gap.", "Counting from the valence-band top, the study from r²SCAN+rVV10's energies, in the same gap, has (+1/0) shallow, under 0.01 eV from the conduction-band bottom by a hydrogen-like model.", "At a charge of +1, it has 7 Se at 3.02 to 3.36 Å and 2 Sn at 3.39 Å, where Sn had 5 Se at 2.70 to 3.01 Å, and lies 0.6 Å off the site.", "In HSE06 some of the charge is in a band at a charge of 0, so that state is left out.", "The 4f electrons of Nd are held in the core, so any band edge, level or trapping that they would bring is left out. At a charge of −1 the extra electrons spread widely from each of the search's usual starting structures that settled in PBEsol, whose conduction band lies too low. So four distorted starting structures were relaxed again at a k-point where that band lies 0.38 eV higher. None gave a settled structure with those electrons localised in the gap. A DX centre isn't ruled out.", "These further numbers aren't settled. A state at a charge of 0 isn't counted, since some of the charge is in a band. If it is counted, then by HSE06's own states, at +1 and 0, (+1/0) lies 0.59 eV inside the conduction band. The energy of so spread an electron depends on the cell. At its one k-point, the perfect crystal's lowest empty level lies 0.77 eV above the conduction-band bottom, and the electron gains up to 0.10 eV by exchange with itself.", "The remaining notes are on the crystal's structure and ground state.", "The crystal lies 20 meV per atom above another structure of this formula, one from the Materials Project in space group Pnma.", "In r²SCAN+rVV10, a gap as narrow as this crystal's is often half the real one, or less."]}, "run_times": {"this_property": ["Our DFT code, r²SCAN single point, 2 runs (4 atoms): 4 s (120 k-points) and 7 s (420 k-points) on 4 vCPUs (AMD EPYC).", "Our DFT code, r²SCAN single point with band energies, 4 runs (4 atoms): from 5 s (192 k-points, bands at 4 k-points) to 7 s (216 k-points, bands at 24 k-points) on 4 vCPUs, summing to 26 s.", "Our DFT code, HSE06 single point with band energies (4 atoms, 189 k-points, bands at 10 k-points): 85 s on 16 vCPUs (Intel Xeon).", "Our DFT code, r²SCAN DFPT Γ-point phonons, permittivity and Born charges with their ground state (4 atoms, 420 k-points, 990-point k-mesh for the density and further k-points of its own for the field's response): 53 s on 16 vCPUs (AMD EPYC).", "pydefect, finite-size charge corrections, 10 runs: 2 to 4 s each on 4 vCPUs, summing to 27 s.", "Its runs, timed or not, include those on the perfect crystal, and the semilocal search for the defect's structures."]}}